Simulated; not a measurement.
{"formula": "NaTl3Np2S6", "space_group": "C2/m", "property": "Bader charges", "method": {"name": "r²SCAN+rVV10, with Bader's analysis of the density", "program": "our DFT code", "known_error": "In our tests on over 100 crystals, our DFT code's and VASP's mean charges of an element differed by 0.01 e in the median, and by about 0.3 e at most, in perchlorates, where our DFT code's match a calculation with all the electrons."}, "notes": ["A Bader charge is not an oxidation state: in a salt it's usually smaller, and in an alloy it also counts how the atoms share the space.", "Our own script averages the atoms' charges, and gives any maximum of the density on a bond between two like atoms of a non-metal or metalloid to those atoms.", "The values leave out spin–orbit coupling.", "The remaining notes are on the crystal's structure and ground state.", "A partly filled 5f shell has several states in r²SCAN, and a calculation can end in one that is up to 0.1 eV per atom above the lowest, with another gap and another ranking of the magnetic orders.", "The ground state's moments on neptunium are the spins alone, without the orbital moments that spin–orbit coupling brings. The real moments on neptunium, and their order, may be quite different, or they may vanish.", "r²SCAN puts the filled 5f levels of neptunium too high and the empty ones too low, so the real gap may be much wider than r²SCAN's.", "With spin–orbit coupling a gap in r²SCAN+rVV10 is usually too narrow, so it needn't be nearer the real one than the gap without.", "r²SCAN+rVV10 can choose the wrong magnetic order, or give one to a crystal that really has none."], "values": {"mean_charges_e": {"Na": 0.86, "Tl": 0.6, "Np": 2.01, "S": -1.12}, "mean_basin_volumes_Å3": {"Na": 9.3, "Tl": 29.6, "Np": 19.4, "S": 29.3}}, "structure": {"cell": {"a": 18.795, "b": 4.055, "c": 8.713, "beta": 109.53}, "sites": [["Na", "2a", 0, 0, 0], ["Tl", "2c", 0, 0, 0.5], ["Tl", "4i", 0.3466, 0, 0.1727], ["Np", "4i", 0.3344, 0, 0.6798], ["S", "4i", 0.169, 0, 0.1145], ["S", "4i", 0.179, 0, 0.5454], ["S", "4i", 0.4772, 0, 0.7569]], "relaxed_in": "r²SCAN+rVV10", "starting_structure": "a calculated one from the Alexandria database"}, "ground_state": {"method": "r²SCAN+rVV10", "program": "our DFT code", "energy_above_hull_meV_per_atom": 41, "magnetic_order": "antiferromagnetic"}, "run_times": {"this_property": ["Our DFT code, r²SCAN+rVV10 single point with Bader charges (24 atoms, 80 k-points, spin-polarised): 13 min on 16 vCPUs (Intel Xeon)."]}}